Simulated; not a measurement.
{"formula": "InSnF3", "space_group": "Cmc2_1", "property": "band gap", "method": {"name": "HSE06, without phonons or spin–orbit coupling, but for the values that name the coupling", "program": "dft", "known_error": "In our tests on 31 oxides and halides of Zn, Cd, Ga, In, Ge, Sn or Sb, HSE06's gap was nearly always narrower than the measured one, by 0.55 eV on average."}, "notes": ["HSE06's band edges were sought on its k-mesh, at points where the ground state's bands lie at or near their edges, and where its own levels pointed to a narrower gap. So a place that symmetry doesn't fix is usually taken from those bands, and is only rough.", "The change that spin–orbit coupling makes to the gap is from HSE06 made self-consistent with it.", "Coordinates of k are in the reciprocal axes of the conventional cell."], "caution": "The crystal's structure or ground state is in some doubt; see the notes after the results.", "structure": {"cell": {"a": 3.629, "b": 15.592, "c": 6.467}, "sites": [["In", "4a", 0, 0.1536, 0], ["Sn", "4a", 0, 0.413, 0.0034], ["F", "4a", 0, -0.0005, 0.5759], ["F", "4a", 0, 0.1676, 0.6311], ["F", "4a", 0, 0.4224, 0.3292]], "relaxed_in": "r²SCAN+rVV10", "starting_structure": "a calculated one from the Alexandria database"}, "values": {"band_gap_eV": 3.08, "gap_type": "direct", "valence_top_at": "near k = (0.5, 0, 0.5)", "conduction_bottom_at": "near k = (0.5, 0, 0.5)", "least_direct_gap_eV": 3.08, "band_gap_with_spin_orbit_eV": 3.07, "least_direct_gap_with_spin_orbit_eV": 3.07}, "ground_state": {"method": "r²SCAN+rVV10", "program": "dft", "energy_above_hull_meV_per_atom": 116, "band_gap_eV": 2.59, "band_gap_with_spin_orbit_eV": 2.56, "magnetic_order": "none"}, "notes_on_the_results": {"notes": ["The valence bands are as high at the zone-boundary point k = (0.5, 0.5, 0.5), to within 0.01 eV.", "The conduction bands are as low at a point near k = (0, 0, 0.4), to within 0.01 eV.", "The remaining notes are on the crystal's structure and ground state.", "The crystal's relaxation moved far from the starting structure."]}, "run_times": {"this_property": ["HSE06 single point with band energies, 2 runs (10 atoms, bands at 4 k-points): 16 s (36 k-points) and 18 s (80 k-points) on 16 vCPUs.", "HSE06+SOC single point with band energies (10 atoms, 36 k-points, bands at 4 k-points): 72 s on 16 vCPUs (AMD EPYC).", "Together these used 28 vCPU-minutes."]}}